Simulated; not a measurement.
{"formula": "RaSr3Ti4O12", "space_group": "P4/mmm", "property": "refractive index and optical absorption", "method": {"name": "r²SCAN by independent particles, moved to HSE06's gap, without excitons, local fields, phonons or spin–orbit coupling", "program": "dft", "known_error": "In our tests on 54 crystals with direct gaps over 1.2 eV, it missed the refractive index measured below the gap by 3% on average, while Abbe numbers were about a quarter too high, and absorption near the edge was often only half the measured."}, "notes": ["The onsets share the error of HSE06's gap. In our tests on 25 oxides of early transition metals to which it gave 2 to 4 eV, HSE06 missed the measured gap, mostly an edge of absorption, by 0.4 eV on average, and was usually too wide.", "The remaining notes are on the crystal's structure and ground state.", "Nearly all the compounds of Ra from which the hull is built are copies of like elements' compounds, so a missing competing phase is likelier than usual.", "The gap in r²SCAN is typically 20 to 30% too narrow, by our tests."], "caution": "Some of these results are doubtful; see the notes after them.", "structure": {"cell": {"a": 3.944, "c": 15.784}, "sites": [["Ra", "1a", 0, 0, 0], ["Sr", "1b", 0, 0, 0.5], ["Sr", "2g", 0, 0, 0.2539], ["Ti", "2h", 0.5, 0.5, 0.1315], ["Ti", "2h", 0.5, 0.5, 0.377], ["O", "1c", 0.5, 0.5, 0], ["O", "1d", 0.5, 0.5, 0.5], ["O", "2h", 0.5, 0.5, 0.2538], ["O", "4i", 0, 0.5, 0.1338], ["O", "4i", 0, 0.5, 0.3771]], "relaxed_in": "r²SCAN", "starting_structure": "a guess, made by putting other elements into another crystal's structure, with its cell estimated from like compounds, by learned potentials and a fit to DFT's volumes"}, "values": {"refractive_index_at_long_wavelengths": 2.26, "electronic_permittivity": 5.1, "refractive_index_at_589_nm": 2.36, "refractive_index_at_589_nm_by_polarisation": {"across c": 2.35, "along c": 2.36}, "birefringence_at_long_wavelengths": 0.003, "birefringence_at_589_nm": 0.005, "abbe_number": 17, "onset_of_direct_absorption_at_1_per_μm_eV": 3.5, "onset_above_band_gap_eV": 0.23, "onset_of_direct_absorption_at_10_per_μm_eV": 3.91, "direct_absorption_at_589_nm_per_μm": 0, "efficiency_of_an_ideal_solar_cell_0.5_μm_thick_by_direct_absorption_percent": 1.2}, "ground_state": {"method": "r²SCAN", "program": "dft", "energy_above_hull_meV_per_atom": 11, "magnetic_order": "none"}, "notes_on_the_results": {"notes": ["Every transition is moved up by 1.05 eV, which makes the least direct gap 3.47 eV, as in HSE06. The band gap in HSE06 is 3.27 eV, and without phonons nothing is absorbed between the two. The calculated cell is nearly 4 copies of a smaller one, whose bands it folds together, so the least direct gap here may be an indirect gap of that smaller cell.", "The transition across r²SCAN's least direct gap, at X in this cell's folded zone, is forbidden or nearly so: its Kane energy 2|p|²/m is under 0.01 eV. The first transition at that point whose mean Kane energy is 1 eV or more lies 0.66 eV higher.", "The polarisations' onsets lie close together: their spread, from where one reaches 1 per μm to where all do, is 0.02 eV.", "Up to 10 eV, the mean ε₂, smoothed by 0.1 eV, has peaks of 8.6 at 5.7 eV and 4.0 at 9.0 eV.", "Spin–orbit coupling, which is left out, narrows the band gap by 0.08 eV, and may move the onsets by as much."]}, "run_times": {"this_property": ["HSE06 single point with band energies (20 atoms, 36 k-points, bands at 3 k-points): 13 s on 32 vCPUs (Intel Xeon).", "r²SCAN single point with independent-particle optics, 2 runs (20 atoms, 64 k-points): 32 s (1 k-point for the optics, 68 empty bands) and 8.5 min (96 empty bands, k·p interpolation between the k-points) on 4 vCPUs (Intel Xeon).", "Together these used 43 vCPU-minutes."]}}